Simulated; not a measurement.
{"formula": "Hf2V3Ru", "space_group": "R-3m", "property": "electric field gradients and quadrupole couplings", "method": {"name": "r²SCAN", "program": "dft", "known_error": "In our tests on 74 crystals, 83 quadrupole couplings of various elements lay typically 10% from the measured ones, and within 25% four times in five, though small ones can be far off."}, "notes": ["The gradients are for atoms at rest. Vzz is the tensor's principal value of largest size. A coupling is the size of eQVzz/h, for the isotope's tabulated quadrupole moment Q (Stone, IAEA, INDC(NDS)-0833, 2021).", "Spin–orbit coupling is left out, which can move the gradients at and beside Hf. In our tests it moved some heavy elements' by next to nothing, and Bi's in Bi₂Se₃ by over half."], "caution": "Some of these results are doubtful; see the notes after them.", "values": {"sites": {"Hf": {"Vzz_1e21_V_per_m2": -5.43, "asymmetry": 0.0, "isotope": "177Hf", "quadrupole_coupling_size_MHz": 443, "highest_NQR_line_MHz": 94.9}, "V": {"Vzz_1e21_V_per_m2": -0.57, "asymmetry": 0.85, "Vzz_axis": "at right angles to c", "isotope": "51V", "quadrupole_coupling_size_MHz": 0.721, "highest_NQR_line_MHz": 0.143}, "Ru": {"Vzz_1e21_V_per_m2": 6.41, "asymmetry": 0.0, "isotope": "101Ru", "quadrupole_coupling_size_MHz": 71.3, "highest_NQR_line_MHz": 21.4}}}, "structure": {"cell": {"a": 5.184, "c": 12.441}, "sites": [["Hf", "6c", 0, 0, 0.375], ["V", "9d", 0.5, 0, 0.5], ["Ru", "3a", 0, 0, 0]], "relaxed_in": "r²SCAN", "starting_structure": "a calculated one from the Alexandria database"}, "ground_state": {"method": "r²SCAN", "program": "dft", "energy_above_hull_meV_per_atom": 0, "magnetic_order": "none"}, "notes_on_the_results": {"notes": ["By Löwdin's projections, V's d orbitals hold 3.96 electrons, and dxy + dx²−y² − (dxz + dyz)/2 − dz² is −0.13, with z along the axis of Vzz. These counts move charge from anions to cations, so they compare only between sites with like neighbours, and to about 0.03 electron. A positive imbalance makes Vzz more positive, but uneven p orbitals, which aren't counted, often outweigh it.", "At Hf and Ru, a coarser mesh of k-points may change the gradient by up to a quarter, or by 0.04 × 10²¹ V/m² where it is small.", "Where the asymmetry is near 1, Vzz's sign and axis say little.", "The remaining notes are on the crystal's structure and ground state.", "Learned potentials relaxed some other structures of this formula and put them higher, and DFT didn't calculate them, so one may still be lower."]}, "run_times": {"this_property": ["r²SCAN single point with electric field gradients (6 atoms, 16×16×16 k-mesh): 15 s on 16 vCPUs (AMD EPYC).", "r²SCAN single point with electric field gradients (6 atoms, 2,000 k-points): 22 s on 4 vCPUs (AMD EPYC).", "r²SCAN single point (6 atoms, 1,024 k-points): 24 s on 4 vCPUs (AMD EPYC).", "Together these used 7.1 vCPU-minutes."]}}